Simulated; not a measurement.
{"formula": "InGaAlSb3", "space_group": "Imm2", "property": "relaxed structure and formation energy", "method": {"name": "r²SCAN+rVV10", "program": "dft", "known_error": "On compounds with a large volume per atom in our tests, it missed measured formation enthalpies by 0.06 eV per atom and volumes by 1.7% on average."}, "notes": ["A learned potential took the relaxation's first steps, and DFT finished it. No distortion of lower symmetry was looked for, except any that an order of spins or orbitals brings, so the crystal may be unstable against one.", "The values with spin–orbit coupling rest on a further run, with no atom moved. All the others leave it out.", "The hull is built from a list of measured and predicted phases of these elements, in the same method. Most of those were relaxed by a learned potential and then loosely by DFT, which in a few left the potential's cell as it was.", "A label such as Sb1 counts that element's sites, in the structure's order.", "Our list of phases has no other structure of this formula, so none was compared.", "The relaxed crystal is itself among the listed phases, one from the Materials Project.", "Without spin–orbit coupling, a narrow gap in r²SCAN+rVV10 of a compound of Sb, Te, Hg or Tl can be too wide as well as too narrow.", "With spin–orbit coupling a gap in r²SCAN+rVV10 is usually too narrow, so it needn't be nearer the real one than the gap without."], "caution": "Some of these results are doubtful; see the notes after them.", "values": {"formation_energy_eV_per_atom": -0.202, "energy_above_hull_meV_per_atom": 13, "cohesive_energy_eV_per_atom": 3.17, "band_gap_eV": 0.63, "gap_is_direct": true, "least_direct_gap_eV": 0.63, "density_g_per_cm3": 5.21, "volume_Å3_per_atom": 30.67, "magnetic_order": "none", "formation_energy_with_spin_orbit_eV_per_atom": -0.202, "band_gap_with_spin_orbit_eV": 0.43, "least_direct_gap_with_spin_orbit_eV": 0.43, "dimensions_of_bonding": 3, "is_polar": true, "nearest_neighbours_Å": {"Ga–Sb": 2.66, "Al–Sb": 2.67, "In–Sb": 2.79}, "neighbours": {"In": "4 Sb (2 at 2.79 and 2 at 2.80 Å) [tetrahedron, angles 104 to 112°]", "Ga": "4 Sb (2 at 2.66 and 2 at 2.67 Å) [tetrahedron]", "Al": "4 Sb (2 at 2.67 and 2 at 2.68 Å) [tetrahedron]", "Sb1": "2 Ga at 2.67 Å and 2 Al at 2.68 Å", "Sb2": "2 Al at 2.67 Å and 2 In at 2.80 Å", "Sb3": "2 Ga at 2.66 Å and 2 In at 2.79 Å"}, "lowest_mixture_of_other_formulas": [{"formula": "InAlSb2", "space_group": "I-42d", "share_of_atoms": 0.667, "formation_energy_eV_per_atom": -0.221, "structure_is_from": "Alexandria"}, {"formula": "GaSb", "space_group": "F-43m", "share_of_atoms": 0.333, "formation_energy_eV_per_atom": -0.206, "structure_is_from": "the Materials Project"}], "energy_above_that_mixture_meV_per_atom": 13}, "structure": {"cell": {"a": 4.417, "b": 4.425, "c": 18.831}, "sites": [["In", "2a", 0, 0, 0], ["Ga", "2a", 0, 0, 0.3306], ["Al", "2a", 0, 0, 0.6705], ["Sb", "2b", 0, 0.5, 0.2509], ["Sb", "2b", 0, 0.5, 0.5911], ["Sb", "2b", 0, 0.5, 0.9095]], "relaxed_in": "r²SCAN+rVV10", "before_relaxation": {"source": "a calculated one from the Materials Project", "space_group": "Imm2", "cell": {"a": 4.499, "b": 4.513, "c": 18.992}, "sites": [["In", "2a", 0, 0, 0], ["Ga", "2a", 0, 0, 0.3304], ["Al", "2a", 0, 0, 0.6698], ["Sb", "2b", 0, 0.5, 0.2499], ["Sb", "2b", 0, 0.5, 0.5908], ["Sb", "2b", 0, 0.5, 0.9096]]}}, "notes_on_the_results": {"notes": ["With a gap as narrow as this crystal's, r²SCAN+rVV10 can put the wrong valley lowest, as it does in Ge.", "The formation energy is relative to fcc In, α-Ga, fcc Al and rhombohedral Sb.", "No moments survive from a start with parallel spins.", "The band gap is direct, at Γ."]}, "run_times": {"relaxation_and_ground_state": ["r²SCAN+rVV10 single point, 3 runs (6 atoms): from 15 s (64 k-points) to 39 s (48 k-points, spin-polarised) on 4 vCPUs (AMD EPYC), summing to 72 s.", "r²SCAN+rVV10 relaxation (6 atoms, 100 k-points, 5 steps): 2.3 min on 4 vCPUs (Intel Xeon).", "r²SCAN+rVV10 single point with band energies, 2 runs (6 atoms, 147 k-points): 14 s (bands at 4 k-points) and 28 s (bands at 110 k-points) on 4 vCPUs (AMD EPYC).", "r²SCAN+rVV10+SOC single point with band energies, 2 runs (6 atoms, 64 k-points): 28 s (bands at 10 k-points) and 86 s (with a search for the band edges) on 16 vCPUs.", "Together these used 47 vCPU-minutes."]}}